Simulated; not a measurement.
{"what": "The passage of one Cr atom through monolayer 1H-MoS₂ with one S vacancy in the upper face, at 4% biaxial tension.", "series": ["Metals through monolayer 1H-MoS₂ with one S vacancy in the upper face, at 4% biaxial tension (the metal changes)", "Cr through monolayer 1H-MoS₂ with one S vacancy in the upper face, under biaxial tension (the strain changes)"], "method": "Plane-wave PAW DFT in our DFT code, with a smooth cutoff about 480 eV, Gaussian smearing of 0.01 eV, a dipole correction and a search for lower electronic states at each minimum and top. Structures, and every value that names no other method, are from r²SCAN+rVV10 on Γ alone, at its own lattice constant. The values of HSE06+rVV10, rev-vdW-DF2, RPBE are single points at those structures, and not their own minima or saddles. HSE06's rVV10 has our DFT code's own fitted damping. RPBE has no dispersion. Each value under energies includes the change that r²SCAN+rVV10 gave on a Γ-centred 3×3 k-mesh. The periodic cell is neutral, with one guest, and the sheet free-standing, with no substrate, metal film or field. Energies are static, with no zero-point or thermal terms, and with collinear spin and no spin–orbit coupling.", "search": "The learned potential PET-MAD-S 1.6 proposed the structures: it dropped the atom on up to ten spots of each face (or of one, where they're alike) and put it at 16 random places in the sheet, all within 2.5 Å of the defect's middle, and relaxed 14 ways through, of which 2 had their minima relaxed in DFT. The minima and tops given here were then relaxed in r²SCAN+rVV10, with every atom free and the cell fixed, the tops by a climbing elastic band. The atom was also dropped into the widest channel, and straight over the potential's best landing, in r²SCAN+rVV10 itself. The path is the lowest over all those hops, which may be joined through copies by symmetry. Hops that looked far lower than the highest weren't climbed. No path was tried on which the atom stays behind in place of one of the sheet's, so a lower route may exist.", "lab_check": "The barriers are unchecked, as we found no measured one for a metal's passage through a known opening. Against related measurements, mostly on supported sheets or bulk crystals, r²SCAN+rVV10 missed two of our marks. Taking a top under the free atom's energy plus 0.3 eV as passable, it gave 4 of 5 reported outcomes (3 of them inferred with DFT's help), but not the only one that was blocked, Au at bilayer silica. For K on graphene it gave a binding 46% (0.46 eV) stronger, and a height just over 7% lower, than those on graphite, against marks of 25% and 7%. It met our marks on 6 bond lengths in graphene's holes (1.2% off on average; 4 are EXAFS fits of N-doped carbon powders) and on adatoms' sites and magnetism (5 of 6 right, but not Co's site).", "known_errors": "The search can miss a lower path or minimum. A second one, with other random starts and twice the effort, moved 5 of 58 random cases' barriers by over 0.1 eV: one down by 0.4 eV (53%), and four up by 8 to 14%. Another learned potential led DFT to a barrier over 0.1 eV lower in 2 of 27 (by 4 to 5%), and to such a deeper minimum in 1 of 28 (by 7% of its binding). Cells about twice as large moved 10 barriers by 0.05 eV on average (1.5% of their mean, but 45% of the smallest), and their binding energies by up to 7%, though the cases that depend most on the k-mesh weren't among them. In 4 cases VASP, on the same structures, differed by up to 0.02 eV in the barrier (at most 8%) and up to 0.13 eV in the binding energy (29% of that one).", "definitions": "A minimum counts if the guest has pulled none of the sheet's atoms from its place and lies within 3.3 Å of the defect's axis, or else only where no other was found. A landing is the lowest such one that an atom dropped from that side relaxed into, which can lie within the sheet, or at which the proposed paths stopped at over 2.1 Å from the middle on that side, if the way from there has the same top. A barrier is the path's top over that landing, so it leaves out the energy to get away again afterwards. The binding energy is the free atom's and the empty sheet's, less that of the deepest minimum that counts, which needn't lie on the path. A height is over the sheet's middle plane, as that lies about the atom. The solid metal is antiferromagnetic bcc Cr.", "doubts": ["Some of these results are doubtful; see the notes after them."], "empty_sheet": {"cell": "Mo27S53", "unstrained_lattice_constant_A": 3.172, "faces_are_alike": false, "widest_straight_channel_radius_to_the_nuclei_A": 1.86, "cell_moment_muB": {"r²SCAN+rVV10": 0.0, "HSE06+rVV10": 0.0, "rev-vdW-DF2": 0.0, "RPBE": 0.0}, "highest_filled_and_lowest_empty_level_from_the_upper_vacuum_eV": {"r²SCAN+rVV10": [-5.86, -5.12], "HSE06+rVV10": [-6.14, -5.0]}, "about": "This is the lowest form that was found from starts near the plain cut. One whose atoms have hopped to other sites could be lower.", "largest_move_as_the_opening_relaxed_A": 0.09}, "free_atom_moment_muB": {"r²SCAN+rVV10": 6.0, "HSE06+rVV10": 6.0, "rev-vdW-DF2": 6.0, "RPBE": 6.0}, "outcome": "In r²SCAN+rVV10 the cell's moment is 4 μB at the upper landing and 0 at the top, so the barrier assumes that the spin changes freely on the way.", "energies": {"barrier_from_above_eV": {"r²SCAN+rVV10": 2.98, "HSE06+rVV10": 3.2, "rev-vdW-DF2": 2.25, "RPBE": 2.62}, "barrier_from_below_eV": {"r²SCAN+rVV10": 2.2, "HSE06+rVV10": 2.51, "rev-vdW-DF2": 1.29, "RPBE": 1.69}, "binding_energy_eV": {"r²SCAN+rVV10": 3.21, "HSE06+rVV10": 3.35, "rev-vdW-DF2": 3.16, "RPBE": 2.57}, "top_over_the_free_atom_eV": {"r²SCAN+rVV10": -0.24, "HSE06+rVV10": -0.15, "rev-vdW-DF2": -0.91, "RPBE": 0.04}, "deepest_minimum_over_the_solid_metal_eV": {"r²SCAN+rVV10": 0.53}, "top_over_the_solid_metal_eV": {"r²SCAN+rVV10": 3.51}, "deepest_minimum_over_an_adatom_on_the_perfect_sheet_eV": {"r²SCAN+rVV10": -1.35, "HSE06+rVV10": -1.47, "rev-vdW-DF2": -1.37, "RPBE": -1.39}, "top_over_an_adatom_on_the_perfect_sheet_eV": {"r²SCAN+rVV10": 1.62, "HSE06+rVV10": 1.73, "rev-vdW-DF2": 0.88, "RPBE": 1.23}}, "agreement": {"barrier_from_above": "The 4 functionals span 0.95 eV (32% of r²SCAN+rVV10's value), and agree on the sign.", "binding_energy": "The 4 functionals span 0.78 eV (24% of r²SCAN+rVV10's value), and agree on the sign.", "top_over_the_free_atom": "The 4 functionals span 0.95 eV (396% of r²SCAN+rVV10's value), and differ in sign."}, "rates": {"about": "log₁₀ of the passages a second of an atom at the upper landing, by Arrhenius's law with an assumed, and not calculated, attempt frequency of 10¹³ per second. It leaves out getting away on the far side, and the atom's leaving by easier ways.", "at_100_C": {"r²SCAN+rVV10": -27.2, "HSE06+rVV10": -30.2, "rev-vdW-DF2": -17.4, "RPBE": -22.4, "spread_in_decades": 12.8}, "at_400_C": {"r²SCAN+rVV10": -9.3, "HSE06+rVV10": -11.0, "rev-vdW-DF2": -3.8, "RPBE": -6.6, "spread_in_decades": 7.1}}, "landing_from_above": {"height_A": 1.96, "nearest_neighbours_A": {"Mo": [2.7, 2.7, 3.05]}, "guest_hirshfeld_moment_muB": 4.14, "guest_bader_charge_e": 0.7, "largest_move_of_a_sheet_atom_A": 0.13, "cell_moment_muB": {"r²SCAN+rVV10": 4.0, "HSE06+rVV10": 4.0, "rev-vdW-DF2": 4.0, "RPBE": 4.0}, "highest_filled_and_lowest_empty_level_from_the_upper_vacuum_eV": {"r²SCAN+rVV10": [-5.6, -5.05], "HSE06+rVV10": [-5.93, -4.85]}}, "landing_from_below": {"height_A": -2.82, "nearest_neighbours_A": {"S": [2.39, 2.39, 2.4], "Mo": [2.79]}, "guest_hirshfeld_moment_muB": 4.23, "guest_bader_charge_e": 0.96, "largest_move_of_a_sheet_atom_A": 0.14, "cell_moment_muB": {"r²SCAN+rVV10": 4.0, "HSE06+rVV10": 4.0, "rev-vdW-DF2": 4.0, "RPBE": 4.0}, "highest_filled_and_lowest_empty_level_from_the_upper_vacuum_eV": {"r²SCAN+rVV10": [-5.68, -5.06], "HSE06+rVV10": [-6.05, -4.98]}}, "top_of_the_path": {"height_A": -0.62, "nearest_neighbours_A": {"S": [2.19, 2.37, 2.46], "Mo": [2.28, 2.42, 2.69]}, "guest_hirshfeld_moment_muB": 2.03, "guest_bader_charge_e": 0.81, "sheet_bonds_opened": ["Mo–S from 2.39 to 3.76 Å"], "largest_move_of_a_sheet_atom_A": 0.71, "cell_moment_muB": {"r²SCAN+rVV10": 0.0, "HSE06+rVV10": 2.0, "rev-vdW-DF2": 0.0, "RPBE": 0.0}, "highest_filled_and_lowest_empty_level_from_the_upper_vacuum_eV": {"r²SCAN+rVV10": [-5.88, -5.52], "HSE06+rVV10": [-6.19, -5.37]}, "energy_of_bending_the_sheet_alone_eV": 3.72}, "path": {"about": "From above to below, in r²SCAN+rVV10, without the finer mesh. Energies count from the landing from above, and the images' include the smearing's entropy.", "steps": [{"minimum_eV": 0.0, "height_A": 1.96, "nearest_neighbours_A": {"Mo": [2.7, 2.7, 3.05]}}, {"hop": "climbed", "top_eV": 1.67, "images_height_A": [1.96, 1.68, 1.31, 1.04, 0.47, 0.12, -0.03], "images_eV": [0.0, 0.23, 0.72, 0.78, 1.67, 1.49, 1.41], "images_cell_moment_muB": [4.0, 2.0, 2.0, 2.0, 0.0, 0.0, 0.0]}, {"minimum_eV": 1.41, "height_A": -0.03, "nearest_neighbours_A": {"Mo": [2.31, 2.38, 2.38], "S": [2.34, 2.35, 2.35, 2.4, 2.4]}}, {"hop": "climbed", "top_eV": 2.94, "images_height_A": [-0.03, -0.05, -0.22, -0.62, -1.24, -1.7, -2.16, -2.53], "images_eV": [1.41, 1.64, 2.42, 2.94, 2.63, 2.42, 1.65, 0.87], "images_cell_moment_muB": [0.0, 0.0, 0.0, 0.0, 0.0, 0.0, 2.0, 2.0]}, {"minimum_eV": 0.87, "height_A": -2.53, "nearest_neighbours_A": {"S": [2.27, 2.32, 2.32], "Mo": [3.12, 3.12]}}, {"hop": "climbed", "top_eV": 1.1, "images_height_A": [-2.53, -2.83, -3.0, -2.94, -2.82], "images_eV": [0.87, 0.96, 1.1, 0.96, 0.77], "images_cell_moment_muB": [2.0, 4.0, 4.0, 4.0, 4.0]}, {"minimum_eV": 0.77, "height_A": -2.82, "nearest_neighbours_A": {"S": [2.39, 2.39, 2.4], "Mo": [2.79]}}], "crosses_this_far_from_the_axis_A": 1.9}, "structures": {"about": "Cartesian positions in Å, from r²SCAN+rVV10, of the guest and of 24 of the sheet's atoms about its way.", "cell": [[14.847, 8.572, 0.0], [-14.847, 8.572, 0.0], [0.0, 0.0, 17.0]], "empty": ["Mo 3.27 -1.89 -0.02", "S 4.92 -2.84 1.51", "S 4.94 -2.85 -1.52", "Mo 1.63 0.94 -0.04", "S 3.23 0.00 1.50", "S 3.29 0.02 -1.54", "Mo 4.94 0.95 0.00", "Mo -1.63 0.94 -0.04", "S 0.00 0.00 -1.51", "S -1.61 2.80 1.50", "S -1.66 2.84 -1.54", "Mo 0.00 3.77 -0.02", "S 1.61 2.80 1.50", "S 1.66 2.84 -1.54", "Mo -1.64 -4.75 0.00", "Mo -3.27 -1.89 -0.02", "S -1.62 -2.80 1.50", "S -1.62 -2.86 -1.54", "Mo 1.64 -4.75 0.00", "Mo 0.00 -1.89 -0.04", "S 1.62 -2.80 1.50", "S 1.62 -2.86 -1.54", "S -3.23 0.00 1.50", "S -3.29 0.02 -1.54"], "landing_from_above": ["Cr 0.43 -0.25 1.91", "Mo 3.29 -1.90 -0.02", "S 4.93 -2.85 1.52", "S 4.96 -2.87 -1.51", "Mo 1.68 1.01 -0.13", "S 3.20 0.01 1.49", "S 3.34 -0.01 -1.57", "Mo 4.94 0.95 0.00", "Mo -1.62 0.94 -0.02", "S 0.00 0.00 -1.54", "S -1.59 2.81 1.51", "S -1.66 2.84 -1.53", "Mo 0.00 3.80 -0.02", "S 1.63 2.83 1.47", "S 1.65 2.93 -1.59", "Mo -1.66 -4.77 -0.02", "Mo -3.29 -1.90 -0.02", "S -1.63 -2.82 1.47", "S -1.71 -2.89 -1.59", "Mo 1.65 -4.76 0.00", "Mo -0.03 -1.96 -0.13", "S 1.59 -2.78 1.49", "S 1.68 -2.89 -1.57", "S -3.23 -0.02 1.51", "S -3.29 0.02 -1.53"], "landing_from_below": ["Cr 0.00 -1.90 -2.88", "Mo 3.33 -1.89 -0.01", "S 4.96 -2.85 1.52", "S 4.99 -2.86 -1.51", "Mo 1.71 1.02 -0.09", "S 3.27 0.02 1.49", "S 3.35 0.00 -1.56", "Mo 4.96 0.95 0.00", "Mo -1.70 0.98 -0.06", "S 0.01 0.04 -1.47", "S -1.62 2.82 1.51", "S -1.67 2.88 -1.55", "Mo 0.00 3.80 -0.01", "S 1.63 2.83 1.50", "S 1.67 2.90 -1.56", "Mo -1.67 -4.79 -0.01", "Mo -3.32 -1.89 -0.02", "S -1.66 -2.83 1.47", "S -1.74 -2.91 -1.59", "Mo 1.66 -4.78 -0.01", "Mo -0.04 -1.98 -0.09", "S 1.63 -2.82 1.46", "S 1.73 -2.89 -1.58", "S -3.26 0.00 1.50", "S -3.33 0.01 -1.55"], "top_of_the_path": ["Cr 1.14 -0.85 -0.70", "Mo 3.44 -2.07 -0.03", "S 5.03 -2.92 1.55", "S 5.06 -2.96 -1.54", "Mo 1.66 1.47 -0.28", "S 3.02 0.00 1.27", "S 3.25 -0.02 -1.65", "Mo 4.87 0.94 -0.05", "Mo -1.59 1.11 -0.21", "S 0.01 0.59 -1.90", "S -1.57 2.87 1.43", "S -1.71 3.03 -1.62", "Mo 0.00 3.95 -0.09", "S 1.62 3.04 1.46", "S 1.72 3.27 -1.74", "Mo -1.78 -4.89 0.11", "Mo -3.31 -1.96 0.02", "S -1.88 -2.99 1.72", "S -1.72 -3.04 -1.44", "Mo 1.71 -4.88 0.07", "Mo -0.13 -2.50 0.24", "S 1.81 -3.02 1.59", "S 1.71 -3.00 -1.51", "S -3.12 0.03 1.43", "S -3.26 -0.04 -1.56"]}, "notes_on_the_results": {"doubts": ["The top is a crossing of two electronic states, and not a smooth saddle. Other functionals would put that crossing elsewhere, so their single points there are probably too low."]}, "run_times": ["relaxation with r²SCAN+rVV10 in our DFT code (3 atoms): 6 s on 8 vCPUs (AMD EPYC).", "starting structures, relaxed by the learned potential PET-MAD-S 1.6 (80 atoms): 50 s on 4 vCPUs (AMD EPYC).", "r²SCAN+rVV10 relaxations in our DFT code, with searches for lower electronic states, 27 runs (80 to 81 atoms): 116 to 3,442 s each on 16 vCPUs (AMD EPYC, AMD EPYC 9755, Intel Xeon).", "a search for resting places and paths, by the learned potential PET-MAD-S 1.6 (81 atoms): 1,287 s on 8 vCPUs (AMD EPYC).", "r²SCAN+rVV10 climbing elastic band in our DFT code, with a search for lower electronic states at its top, 5 runs (81 atoms): 716 to 3,827 s each on 16 vCPUs (AMD EPYC, Intel Xeon).", "single points in our DFT code, with searches for lower electronic states, by r²SCAN+rVV10, rev-vdW-DF2, RPBE, 5 runs (1 to 81 atoms): 35 to 2,646 s each on 16 vCPUs (AMD EPYC, AMD EPYC 9755, Intel Xeon).", "HSE06+rVV10 single point in our DFT code, started from r²SCAN+rVV10's, with searches for lower electronic states, 4 runs (80 to 81 atoms): 53 to 78 s each on one H100.", "single points in our DFT code, with searches for lower electronic states, by r²SCAN+rVV10 (80 atoms): 913 s on 16 vCPUs (AMD EPYC 9755).", "HSE06+rVV10 single point in our DFT code, started from r²SCAN+rVV10's, with searches for lower electronic states (1 atoms): 17 s on one H200.", "r²SCAN+rVV10 relaxation of the solid metal in our DFT code (2 atoms): 10 s on 8 vCPUs (AMD EPYC)."]}